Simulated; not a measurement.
{"formula": "Li2GdTmF8", "space_group": "I-4", "property": "refractive index and optical absorption", "method": {"name": "r²SCAN by independent particles, moved to HSE06's gap, without excitons, local fields, phonons or spin–orbit coupling", "program": "our DFT code", "known_error": "We have no test on magnets or with 4f electrons held in the core, and in our tests on 54 other crystals with direct gaps over 1.2 eV, it missed the refractive index measured below the gap by 3% on average."}, "notes": ["In a magnet one shift for all transitions is crude, and those within an ion's own shell, which colour many such crystals, are missing. The 4f electrons of Tm are held in the core, so every transition from or to them is missing, and the real crystal can absorb light below these onsets. r²SCAN misplaces the f levels of Gd, so the transitions from or to them are unreliable.", "Spin–orbit coupling, which is left out, may lower the onsets.", "The onsets rest on HSE06's gap, which is too narrow in such halides, and leave out excitons, which lower a real edge and so take back part of that error. In our tests on five, that gap lay from 1.5 eV under the measured edge of absorption to 0.3 above it.", "Coordinates of k are in the reciprocal axes of the conventional cell.", "The remaining notes are on the crystal's structure and ground state.", "Tm is calculated as trivalent, with its 4f electrons held in the core, so their moment and levels are left out. Its PAW file is pslibrary's, regenerated with an added f projector that was set by agreement with VASP.", "Tm's empty 4f level may really lie below the conduction band, and narrow the gap.", "The gap in r²SCAN is usually too narrow, unless a real 4f level lies inside it.", "r²SCAN can choose the wrong magnetic order, or give one to a crystal that really has none."], "caution": "The crystal's structure or ground state is in some doubt; see the notes after the results.", "structure": {"cell": {"a": 5.156, "c": 10.719}, "sites": [["Li", "2a", 0, 0, 0], ["Li", "2c", 0, 0.5, 0.25], ["Gd", "2b", 0, 0, 0.5], ["Tm", "2d", 0, 0.5, 0.75], ["F", "8g", 0.1565, 0.2813, 0.9164], ["F", "8g", 0.1704, 0.7812, 0.3277]], "relaxed_in": "r²SCAN", "starting_structure": "a calculated one from the Alexandria database"}, "values": {"refractive_index_at_long_wavelengths": 1.46, "electronic_permittivity": 2.13, "refractive_index_at_589_nm": 1.47, "refractive_index_at_589_nm_by_polarisation": {"across c": 1.46, "along c": 1.47}, "birefringence_at_long_wavelengths": 0.011, "birefringence_at_589_nm": 0.012, "abbe_number": 130, "onset_of_direct_absorption_at_1_per_μm_eV": 10.16, "onset_above_band_gap_eV": 0.07, "onset_of_direct_absorption_at_10_per_μm_eV": 11.7, "direct_absorption_at_589_nm_per_μm": 0, "efficiency_of_an_ideal_solar_cell_0.5_μm_thick_by_direct_absorption_percent": 0.0}, "ground_state": {"method": "r²SCAN", "program": "our DFT code", "energy_above_hull_meV_per_atom": 3, "magnetic_order_without_the_4f_moments_of_Tm": "ferromagnetic", "kind_of_order_is_decided_in_this_method": false}, "notes_on_the_results": {"notes": ["Every transition is moved up by 3.20 eV, which makes the least direct gap 10.14 eV, as in HSE06. The band gap in HSE06 is 10.09 eV, and without a phonon or the flip of a spin nothing is absorbed between the two.", "The transition across r²SCAN's least direct gap, at the zone-boundary point k = (0, 0, 1), is forbidden or nearly so: its Kane energy 2|p|²/m is under 0.01 eV. The first transition at that point whose mean Kane energy is 1 eV or more lies 2.44 eV higher.", "The polarisations' onsets lie close together: their spread, from where one reaches 1 per μm to where all do, is 0.01 eV.", "Up to 17 eV, the mean ε₂, smoothed by 0.1 eV, has peaks of 0.25 at 10.4 eV, 0.61 at 11.9 eV and 3.4 at 15.9 eV.", "The remaining notes are on the crystal's structure and ground state.", "The magnetic order is undecided, since the lowest states are too close to rank with confidence."]}, "run_times": {"this_property": ["Our DFT code, HSE06 single point with band energies (12 atoms, 32 k-points, bands at 5 k-points, spin-polarised): 95 s on 16 vCPUs (Intel Xeon).", "Our DFT code, r²SCAN single point with independent-particle optics (12 atoms, 256 k-points, 104 bands, k·p interpolation between the k-points, spin-polarised): 3.1 min on 4 vCPUs (Intel Xeon).", "Our DFT code, r²SCAN single point with independent-particle optics (12 atoms, 256 k-points, 1 k-point for the optics, 43 empty bands, spin-polarised): 2.2 min on 4 vCPUs (Intel Xeon).", "Together these used 47 vCPU-minutes."]}}